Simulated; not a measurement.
{"formula": "AgZnCrF6", "space_group": "P-31c", "property": "phonon spectrum", "method": {"name": "harmonic phonons by finite displacements in r²SCAN+U", "program": "The DFT code for the forces and phonopy 4.13 for the interpolation, with our own scripts for the force constants and sums", "known_error": "In our tests of r²SCAN on magnetic insulators, mostly with a U, the highest optical frequency at Γ, without any longitudinal shift, was typically 1% from the measured one and at worst 35% (17 crystals), and the entropy, which lacks the spins' part, up to 22% too low (4)."}, "notes": ["The force constants are from frozen waves at 4 distinct wavevectors, on a superlattice that is at least 10 Å across.", "The LO–TO splitting is from Born charges and ε∞ found by perturbation theory with PBEsol+U, on the crystal as relaxed in PBEsol+U, with a U of 2.8 eV on Cr, so the longitudinal modes and the highest frequency are less sure than the rest.", "The sums over the modes are given whether or not the crystal survives to each temperature, and leave out anharmonicity, thermal expansion and the spins' part.", "An instability between the calculated wavevectors could be missed, as could a weak one to a uniform strain.", "The Debye temperature is that of a Debye spectrum with the same mean frequency, and can lie far from the usual one, which rests on the sound waves.", "The dispersion's lines are in the reciprocal axes of the conventional cell, and run from Γ up to the wave that doubles the primitive cell. A point with * is interpolated, which is least sure for the lowest branches, and can make a real mode imaginary. At ζ = 0 the longitudinal modes have their shift for that direction.", "The remaining notes are on the crystal's structure and ground state.", "In our tests on five chlorides and bromides, the gap in r²SCAN with a U was up to 1.5 eV too narrow. We have tested no fluoride, whose gap may be several eV too narrow.", "r²SCAN+U can choose the wrong magnetic order, or give one to a crystal that really has none."], "caution": "The crystal's structure or ground state is in some doubt; see the notes after the results.", "values": {"has_imaginary_modes": false, "highest_frequency_cm-1": 583, "optical_frequencies_at_gamma_cm-1": [49, 49, 72, 74, 74, 82, 95, 95, 107, 124, 127, 127, 130, 134, 134, 201, 201, 204, 206, 206, 206, 210, 210, 251, 251, 259, 259, 273, 273, 275, 275, 331, 340, 378, 378, 382, 382, 420, 420, 423, 423, 428, 428, 501, 501, 506, 506, 513, 518, 518, 582], "frequencies_at_zone_boundary_cm-1": {"A": [30, 30, 30, 30, 50, 50, 87, 87, 87, 87, 106, 106, 127, 127, 130, 130, 130, 130, 204, 204, 204, 204, 206, 206, 211, 211, 255, 255, 255, 255, 274, 274, 274, 274, 341, 341, 380, 380, 380, 380, 423, 423, 424, 424, 424, 424, 503, 503, 503, 503, 518, 518, 582, 582], "M": [34, 41, 47, 58, 75, 76, 77, 83, 85, 85, 88, 113, 134, 137, 146, 155, 164, 168, 173, 176, 184, 187, 192, 195, 195, 204, 237, 245, 253, 255, 286, 287, 301, 304, 323, 325, 376, 376, 389, 393, 420, 424, 433, 435, 440, 449, 498, 508, 517, 517, 518, 519, 549, 573], "L": [44, 44, 51, 51, 65, 65, 83, 83, 86, 86, 104, 104, 135, 135, 150, 150, 166, 166, 177, 177, 183, 183, 192, 192, 202, 202, 241, 241, 254, 254, 286, 286, 303, 303, 324, 324, 376, 376, 390, 390, 424, 424, 430, 430, 451, 451, 500, 500, 514, 514, 519, 519, 562, 562]}, "dispersion_cm-1": {"(ζ, 0, 0)": {"ζ = 0": [0, 0, 0, 49, 49, 72, 74, 74, 82, 95, 104, 107, 124, 127, 128, 130, 134, 134, 201, 204, 206, 206, 206, 210, 210, 213, 251, 251, 259, 268, 273, 273, 275, 276, 331, 340, 378, 378, 382, 408, 420, 420, 423, 423, 428, 433, 501, 501, 506, 513, 518, 518, 578, 582], "ζ = 1/4*": [26, 39, 43, 53, 68, 76, 79, 80, 80, 86, 108, 112, 118, 121, 133, 138, 140, 147, 185, 190, 192, 199, 208, 210, 215, 217, 241, 245, 249, 254, 281, 284, 286, 288, 329, 337, 377, 378, 382, 401, 422, 423, 430, 430, 432, 436, 504, 507, 512, 515, 519, 528, 551, 576], "ζ = 1/2": [34, 41, 47, 58, 75, 76, 77, 83, 85, 85, 88, 113, 134, 137, 146, 155, 164, 168, 173, 176, 184, 187, 192, 195, 195, 204, 237, 245, 253, 255, 286, 287, 301, 304, 323, 325, 376, 376, 389, 393, 420, 424, 433, 435, 440, 449, 498, 508, 517, 517, 518, 519, 549, 573]}, "(ζ, ζ, 0)": {"ζ = 0": [0, 0, 0, 49, 49, 72, 74, 74, 82, 95, 104, 107, 124, 127, 128, 130, 134, 134, 201, 204, 206, 206, 206, 210, 210, 213, 251, 251, 259, 268, 273, 273, 275, 276, 331, 340, 378, 378, 382, 408, 420, 420, 423, 423, 428, 433, 501, 501, 506, 513, 518, 518, 578, 582], "ζ = 1/3*": [55, 55, 62, 62, 78, 78, 82, 82, 83, 84, 93, 101, 126, 134, 149, 149, 158, 158, 169, 169, 186, 186, 199, 199, 209, 211, 239, 239, 240, 245, 301, 301, 305, 305, 319, 319, 367, 374, 388, 388, 423, 423, 434, 434, 439, 455, 497, 497, 520, 520, 528, 543, 543, 553], "ζ = 1/2": [34, 41, 47, 58, 75, 76, 77, 83, 85, 85, 88, 113, 134, 137, 146, 155, 164, 168, 173, 176, 184, 187, 192, 195, 195, 204, 237, 245, 253, 255, 286, 287, 301, 304, 323, 325, 376, 376, 389, 393, 420, 424, 433, 435, 440, 449, 498, 508, 517, 517, 518, 519, 549, 573]}, "(0, 0, ζ)": {"ζ = 0": [0, 0, 0, 49, 49, 72, 74, 74, 95, 95, 103, 107, 124, 127, 127, 130, 134, 134, 201, 201, 204, 206, 206, 210, 210, 211, 251, 251, 259, 259, 273, 273, 275, 275, 340, 340, 378, 378, 382, 382, 420, 420, 423, 423, 428, 428, 501, 501, 506, 506, 518, 518, 575, 582], "ζ = 1/4*": [15, 15, 27, 43, 43, 66, 79, 79, 93, 93, 104, 107, 125, 128, 128, 130, 133, 133, 202, 202, 204, 205, 205, 208, 210, 212, 252, 252, 258, 258, 273, 273, 274, 274, 341, 341, 378, 378, 382, 382, 421, 421, 423, 423, 426, 426, 502, 502, 505, 505, 518, 518, 578, 583], "ζ = 1/2": [30, 30, 30, 30, 50, 50, 87, 87, 87, 87, 106, 106, 127, 127, 130, 130, 130, 130, 204, 204, 204, 204, 206, 206, 211, 211, 255, 255, 255, 255, 274, 274, 274, 274, 341, 341, 380, 380, 380, 380, 423, 423, 424, 424, 424, 424, 503, 503, 503, 503, 518, 518, 582, 582]}}, "density_of_states": {"bin_width_cm-1": 40, "percent_of_modes": [2, 11, 10, 10, 10, 7, 7, 7, 4, 7, 9, 2, 9, 4, 2]}, "mean_frequency_cm-1": 267, "mean_frequency_by_element_cm-1": {"Ag": 83, "Zn": 184, "Cr": 335, "F": 300}, "debye_temperature_of_the_mean_frequency_K": 512, "widest_gap_cm-1": 34, "branch_groups": [{"branches": 26, "range_cm-1": [0, 221], "kinetic_energy_percent": {"F": 52, "Ag": 23, "Zn": 16}}, {"branches": 8, "range_cm-1": [236, 308], "kinetic_energy_percent": {"F": 78, "Zn": 11, "Cr": 11}}, {"branches": 2, "range_cm-1": [318, 341], "kinetic_energy_percent": {"F": 85, "Zn": 13}}, {"branches": 4, "range_cm-1": [367, 408], "kinetic_energy_percent": {"F": 84, "Zn": 12}}, {"branches": 6, "range_cm-1": [420, 460], "kinetic_energy_percent": {"F": 98}}, {"branches": 8, "range_cm-1": [494, 583], "kinetic_energy_percent": {"F": 65, "Cr": 33}}], "zero_point_energy_meV_per_atom": 49.6, "vibrational_free_energy_meV_per_atom": {"50 K": 49, "100 K": 46, "200 K": 32, "298 K": 8, "600 K": -102, "1000 K": -306}, "vibrational_entropy_J_per_K_mol_atoms": {"50 K": 3.1, "100 K": 8.6, "200 K": 18.7, "298 K": 26.6, "600 K": 42.5, "1000 K": 54.8}, "isochoric_heat_capacity_J_per_K_mol_atoms": {"50 K": 5.3, "100 K": 11.0, "200 K": 18.0, "298 K": 21.1, "600 K": 23.9, "1000 K": 24.5}, "isochoric_specific_heat_at_298_K_J_per_g_K": 0.56, "mean_on_site_force_constant_N_per_m": {"Ag": 53, "Zn": 175, "Cr": 455, "F": 124}, "rms_displacement_along_one_axis_at_298_K_Å": {"Ag": 0.126, "Zn": 0.118, "Cr": 0.106, "F": 0.138}, "rms_displacement_along_one_axis_at_0_K_Å": {"Ag": 0.047, "Zn": 0.047, "Cr": 0.043, "F": 0.067}, "rms_displacement_by_axis_at_298_K_Å": {"Ag": {"c": 0.112, "perpendicular to c": 0.133}, "Zn": {"c": 0.146, "perpendicular to c": 0.101}, "Cr": {"c": 0.124, "perpendicular to c": 0.096}, "F": {"c": 0.152, "perpendicular to c": 0.131}}}, "structure": {"cell": {"a": 5.269, "c": 10.246}, "sites": [["Ag", "2b", 0, 0, 0], ["Zn", "2c", "1/3", "2/3", 0.25], ["Cr", "2d", "2/3", "1/3", 0.25], ["F", "12i", 0.0166, 0.3766, 0.647]], "relaxed_in": "r²SCAN+U (U = 1 eV on Cr)", "starting_structure": "a calculated one from the Alexandria database"}, "ground_state": {"method": "r²SCAN+U", "program": "dft", "energy_above_hull_meV_per_atom": 23, "magnetic_order": "ferromagnetic", "kind_of_order_is_decided_in_this_method": false}, "notes_on_the_results": {"notes": ["The optical frequencies at Γ are without the shift of the longitudinal modes, which takes none above the highest.", "The zone's boundary is listed only where a wave doubles the cell. The softest mode there has 36% of its kinetic energy on F, 26% on Ag, 21% on Zn and 16% on Cr, and moves the atoms mostly perpendicular to c.", "The forces are those of its calculated ferromagnetic order at 0 K.", "The remaining notes are on the crystal's structure and ground state.", "The magnetic order is undecided, since the lowest states are too close to rank with confidence.", "The gap depends on the order: in r²SCAN+U and on the same k-points, another state, with opposed spins and no net moment, has a gap that is 0.10 eV wider."]}, "run_times": {"this_property": ["r²SCAN+U single point (18 atoms, 96 k-points, spin-polarised): 43 s on 4 vCPUs (Intel Xeon).", "r²SCAN+U single point, 47 runs (spin-polarised): from 29 s (18 atoms, 96 k-points) to 2.3 min (36 atoms, 48 k-points) on 16 vCPUs (Intel Xeon), summing to 58 min.", "PBEsol+U single point, 2 runs (18 atoms, spin-polarised): 11 s (48 k-points) and 22 s (196 k-points) on 4 vCPUs (AMD EPYC).", "PBEsol+U relaxation (18 atoms, 48 k-points, spin-polarised, 5 steps): 17 s on 4 vCPUs (AMD EPYC).", "PBEsol+U single point with band energies (18 atoms, 196 k-points, bands at 36 k-points, spin-polarised): 9 s on 16 vCPUs (AMD EPYC).", "PBEsol+U single point with band energies (18 atoms, 196 k-points, bands at 3 k-points, spin-polarised): 21 s on 4 vCPUs (AMD EPYC).", "PBEsol+U DFPT permittivity and Born charges with their ground state (18 atoms, 75 k-points, further k-points of its own for the field's response, spin-polarised): 52 s on 16 vCPUs (Intel Xeon).", "phonopy, phonon spectrum and thermal properties from given force constants (18 atoms): 4 s on 4 vCPUs (AMD EPYC).", "phonopy, phonon density of states from given force constants (18 atoms): 3 s on 4 vCPUs (AMD EPYC).", "phonopy, phonon dispersion from given force constants (18 atoms): 2 s on 4 vCPUs (AMD EPYC).", "Together these used 16 vCPU-hours."]}}